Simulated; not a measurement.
{"formula": "LaMgGa6", "space_group": "Pmm2", "property": "optical response and colour of a metal", "method": {"name": "r²SCAN", "program": "dft", "known_error": "In our tests on 21 metals, its reflectance near 633 nm missed the measured one by 4 percentage points in the median, but by 19 to 28 in copper, TiN and AuAl₂, and in an earlier test by 38 in VN."}, "notes": ["The spectrum is that of independent particles, without local fields or spin–orbit coupling. The free electrons' damping isn't calculated, but taken as 0.1 eV. The transitions between bands are smeared by 0.1 eV, and their lifetimes, which would smooth peaks and dips, are left out.", "A reflectance is a flat surface's at normal incidence, and the colour is that of its mirror reflection in daylight. They and ε are means over polarisations. The film is free-standing and has that mean ε, and the sunlight is AM1.5G. The sphere is far smaller than the wavelength, and a value for a range is a mean over photon energy.", "r²SCAN misplaces the f levels of La, so the transitions from or to them are unreliable.", "The lowest plasmon is taken as the first energy at which ε₁ rises through zero with an ε₂ under 2, or under 5 if that zero is sharp. The strongest peak of energy loss can lie far higher. Over 8 eV ε₁ often grazes zero, so the plasmon can be many eV wide, and another zero could have counted. Its energy hasn't been tested against measurement."], "structure": {"cell": {"a": 4.512, "b": 6.545, "c": 5.421}, "sites": [["La", "1a", 0, 0, 0], ["Mg", "1d", 0.5, 0.5, 0.2724], ["Ga", "1b", 0, 0.5, 0.9497], ["Ga", "1c", 0.5, 0, 0.4433], ["Ga", "2g", 0, 0.2816, 0.4848], ["Ga", "2h", 0.5, 0.2979, 0.7871]], "relaxed_in": "r²SCAN", "starting_structure": "a calculated one from the Alexandria database"}, "values": {"unscreened_plasma_energy_of_free_electrons_eV": 4.94, "least_unscreened_plasma_energy_over_polarisations_eV": 4.77, "polarisation_of_plasmon_and_onset": "none, as they are those of the mean ε", "lowest_plasmon_eV": 13.26, "interband_onset_eV": null, "reflectance_percent": {"450 nm": 70, "550 nm": 73, "633 nm": 72, "650 nm": 73}, "permittivity_at_633_nm": {"ε1": -18, "ε2": 29}, "interband_ε2": {"0.5 eV": 166, "0.75 eV": 108, "1 eV": 77, "1.25 eV": 53, "1.5 eV": 41, "2 eV": 29, "3 eV": 16, "5 eV": 5.0}, "plasmonic_quality_−ε1/ε2_at_633_nm": 0.63, "colour_CIELAB": {"L*": 88, "a*": -1, "b*": 2, "C*": 2}, "sunlight_absorbed_by_an_opaque_piece_percent": 25, "daylight_through_a_10_nm_film_percent": 14, "width_of_hyperbolic_range_eV": 0.0, "absorption_of_a_small_sphere_in_water_um2_per_um3": {"400 to 700 nm": 9.4, "700 to 1350 nm": 2.4}, "mean_interband_ε2_from_800_to_2500_nm": 83}, "ground_state": {"method": "r²SCAN", "program": "dft", "energy_above_hull_meV_per_atom": 132, "magnetic_order": "none"}, "notes_on_the_results": {"notes": ["The free electrons' plasma energy is 4.94 eV (5.0 along a, 4.8 along b and 5.1 along c). With the transitions between bands, the lowest plasmon lies at 13.26 eV, where the mean ε₁ rises through zero and ε₂, with the free electrons' part, is 0.14.", "The mean ε₂ of the transitions between bands is already over 1 at 0.3 eV, the lowest energy that is looked at, so no onset is given. A clear window, in which it stays under 1 just above the plasmon, is looked for only where the plasmon lies under 5 eV.", "At 633 nm, by axis, ε is −26 + 26i along a, −17 + 35i along b and −12 + 27i along c. Depending on the polarisation, it reflects 78% along a, 72% along b and 67% along c, a contrast of 11 points.", "The absorption of a small sphere of it in water has no strong, clear peak between 0.5 and 5 eV, but rises to 68 μm² per μm³ by 5 eV. The sphere's plasmon needs ε₁ near −3.5 and a small ε₂."]}, "run_times": {"this_property": ["r²SCAN single point with independent-particle optics (8 atoms, 360 k-points, 180-point k-mesh for the optics, 110 bands, k·p interpolation between the k-points): 2.5 min on 4 vCPUs (Intel Xeon)."]}}